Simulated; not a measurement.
{"formula": "K2SrBe2Cl8", "space_group": "R-3m", "property": "relaxed structure and formation energy", "method": {"name": "r²SCAN", "program": "dft", "known_error": "On oxides and halides in our tests, it missed measured formation enthalpies by 0.07 eV per atom and volumes by 1% on average. Its competing phases and elements may have used any of our builds. Put on one zero, their energies agreed within 0.13 meV per atom in nine of ten, but about one magnetic run in fifty ended in another state."}, "notes": ["A learned potential took the relaxation's first steps, and DFT finished it. No distortion of lower symmetry was looked for, except any that an order of spins or orbitals brings, so the crystal may be unstable against one.", "The hull is built from a list of measured and predicted phases of these elements, in the same method. Most of those were relaxed by a learned potential and then loosely by DFT, which in a few left the potential's cell as it was.", "A label such as Cl1 counts that element's sites, in the structure's order.", "The formation energy is relative to bcc K, fcc Sr (ferromagnetic in r²SCAN, unlike the real metal; the moments lower that metal by about 8 meV per Sr atom), hcp Be and Cl₂ molecules.", "Our list of phases has no other structure of this formula, so none was compared.", "The gap of a halide in r²SCAN is typically 25 to 35% too narrow, by our tests."], "values": {"formation_energy_eV_per_atom": -2.131, "energy_above_hull_meV_per_atom": 19, "cohesive_energy_eV_per_atom": 3.78, "band_gap_eV": 5.79, "gap_is_direct": false, "least_direct_gap_eV": 5.82, "density_g_per_cm3": 2.43, "volume_Å3_per_atom": 24.54, "magnetic_order": "none", "dimensions_of_bonding": 3, "is_polar": false, "nearest_neighbours_Å": {"Be–Cl": 1.99, "K–Cl": 2.97, "Sr–Cl": 3.07}, "neighbours": {"K": "10 Cl (1 at 2.97, 3 at 3.27 and 6 at 3.46 Å)", "Sr": "12 Cl (6 at 3.07 and 6 at 3.87 Å) [distorted SrCl₁₂ icosahedron]", "Be": "4 Cl (1 at 1.99 and 3 at 2.03 Å) [BeCl₄ tetrahedron]", "Cl1": "1 Be at 1.99 Å, 1 K at 2.97 Å and 3 Sr at 3.87 Å", "Cl2": "1 Be at 2.03 Å, 1 Sr at 3.07 Å and 3 K (1 at 3.27 and 2 at 3.46 Å)"}, "lowest_mixture_of_other_formulas": [{"formula": "K2BeCl4", "space_group": "Pnma", "share_of_atoms": 0.538, "formation_energy_eV_per_atom": -2.053, "structure_is_by_analogy": true}, {"formula": "SrBeCl4", "space_group": "Pnna", "share_of_atoms": 0.462, "formation_energy_eV_per_atom": -2.263, "structure_is_by_analogy": true}], "energy_above_that_mixture_meV_per_atom": 19}, "structure": {"cell": {"a": 6.676, "c": 24.791}, "sites": [["K", "6c", 0, 0, 0.2015], ["Sr", "3a", 0, 0, 0], ["Be", "6c", 0, 0, 0.4015], ["Cl", "6c", 0, 0, 0.3212], ["Cl", "18h", 0.1649, 0.8351, 0.5709]], "relaxed_in": "r²SCAN", "before_relaxation": {"source": "a calculated one from the Open Quantum Materials Database", "space_group": "R-3m", "cell": {"a": 6.663, "c": 24.852}, "sites": [["K", "6c", 0, 0, 0.2026], ["Sr", "3a", 0, 0, 0], ["Be", "6c", 0, 0, 0.4019], ["Cl", "6c", 0, 0, 0.3219], ["Cl", "18h", 0.1655, 0.8345, 0.571]]}}, "notes_on_the_results": {"notes": ["Through its 12 Cl, Sr shares edges with 6 Sr and 6 Be. Through its 4 Cl, Be shares edges with 3 Sr. That count leaves out K.", "No moments survive from a start with parallel spins.", "The band gap is indirect, from the zone-boundary point k = (0, 0, 1.5) to Γ. The least direct gap lies at Γ. Here k is in the reciprocal axes of the conventional cell."]}, "run_times": {"relaxation_and_ground_state": ["The learned potential PET-MAD, first guess at the structure, which DFT may not use (13 atoms): 14 s on 4 vCPUs (Intel Xeon).", "r²SCAN single point, 2 runs (13 atoms): 13 s (36 k-points, spin-polarised) and 18 s (196 k-points) on 4 vCPUs (Intel Xeon).", "r²SCAN relaxation (13 atoms, 36 k-points, 5 steps): 13 s on 4 vCPUs (Intel Xeon).", "r²SCAN single point with band energies, 2 runs (13 atoms, 36 k-points): 10 s (bands at 6 k-points) and 22 s (bands at 39 k-points) on 4 vCPUs (Intel Xeon).", "Together these used 6.0 vCPU-minutes."]}}